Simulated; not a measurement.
{"formula": "Ca5Al2P6", "space_group": "Pbam", "property": "band gap under pressure", "method": {"name": "r²SCAN, from cells of slightly less and more volume with the shape and atoms relaxed, at 0 K", "program": "dft", "known_error": "In our tests of r²SCAN on nine mostly stiff crystals without moments, the gap's dE/d ln V was on average 1.0 eV from the measured one and its dE/dP 7 meV per GPa, though a soft crystal's error per GPa can be many times that."}, "caution": "Some of these results are doubtful; see the notes after them.", "structure": {"cell": {"a": 11.111, "b": 12.765, "c": 4.026}, "sites": [["Ca", "2a", 0, 0, 0], ["Ca", "4g", 0.0891, 0.2536, 0], ["Ca", "4g", 0.1782, 0.5101, 0], ["Al", "4h", 0.1707, 0.7115, 0.5], ["P", "4g", 0.1592, 0.8134, 0], ["P", "4h", 0.0139, 0.4121, 0.5], ["P", "4h", 0.1594, 0.1008, 0.5]], "relaxed_in": "r²SCAN", "starting_structure": "a calculated one from the Alexandria database"}, "values": {"gap_slope_with_pressure_meV_per_GPa": -6.3, "gap_slope_with_log_volume_eV": 0.4, "least_direct_gap_slope_with_log_volume_eV": 0.43, "hydrostatic_bulk_modulus_GPa": 62.7}, "ground_state": {"method": "r²SCAN", "program": "dft", "energy_above_hull_meV_per_atom": 12, "band_gap_eV": 0.81, "magnetic_order": "none"}, "notes_on_the_results": {"notes": ["With 2% less and more volume (steps of 0.02 in ln V), and the shape and atoms relaxed, the pressure changes by +1.31 and −1.20 GPa, which is a bulk modulus of 62.7 GPa. Each 1% of volume changes a by 0.34%, b by 0.37% and c by 0.29%.", "The r²SCAN gap changes by −9 meV when squeezed and by +7 meV when stretched, so dE/d ln V is 0.40 eV and dE/dP is −6.3 meV per GPa.", "The least direct gap changes by −10 meV when squeezed and by +8 meV when stretched, so its dE/d ln V is 0.43 eV and its dE/dP is −6.9 meV per GPa.", "A slope of under 1 eV in the volume is within the method's error, so even its sign is unsure.", "The remaining notes are on the crystal's structure and ground state.", "At its size, the gap in r²SCAN is typically 20 to 40% too narrow, by our tests, and can be under half the real one."]}, "run_times": {"this_property": ["r²SCAN relaxation in a fixed cell, 6 runs (26 atoms, 84 k-points): from 25 s (3 steps) to 49 s (6 steps) on 16 vCPUs (AMD EPYC), summing to 3.5 min.", "r²SCAN single point with band energies, 3 runs (26 atoms, bands at 27 k-points): from 10 s (40 k-points) to 14 s (48 k-points) on 16 vCPUs (AMD EPYC), summing to 37 s.", "Together these used 66 vCPU-minutes."]}}